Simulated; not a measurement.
{"formula": "RbClF2", "space_group": "P6_3/mmc", "property": "Bader charges", "method": {"name": "r²SCAN, with Bader's analysis of the density", "program": "our DFT code", "known_error": "In our tests on over 100 crystals, our DFT code's and VASP's mean charges of an element differed by 0.01 e in the median, and by about 0.3 e at most, in perchlorates, where our DFT code's match a calculation with all the electrons."}, "notes": ["A Bader charge is not an oxidation state: in a salt it's usually smaller, and in an alloy it also counts how the atoms share the space.", "Our own script averages the atoms' charges, and gives any maximum of the density on a bond between two like atoms of a non-metal or metalloid to those atoms.", "The remaining notes are on the crystal's structure and ground state.", "The gap of a halide in r²SCAN is typically 25 to 35% too narrow, by our tests."], "caution": "The crystal's structure or ground state is in some doubt; see the notes after the results.", "structure": {"cell": {"a": 4.633, "c": 11.142}, "sites": [["Rb", "2a", 0, 0, 0], ["Cl", "2c", "1/3", "2/3", 0.25], ["F", "4f", "1/3", "2/3", 0.0821]], "relaxed_in": "r²SCAN", "starting_structure": "a calculated one from the Alexandria database"}, "values": {"mean_charges_e": {"Rb": 0.93, "Cl": 0.27, "F": -0.6}, "mean_basin_volumes_Å3": {"Rb": 27.3, "Cl": 30.4, "F": 15.9}}, "ground_state": {"method": "r²SCAN", "program": "our DFT code", "energy_above_hull_meV_per_atom": 19, "magnetic_order": "none"}, "notes_on_the_results": {"notes": ["The basins leave out 13% of the cell, where the density is under 0.001 electrons per bohr³.", "The remaining notes are on the crystal's structure and ground state.", "The crystal lies 19 meV per atom above another structure of this formula, one from our own calculations in space group R-3m."]}, "run_times": {"this_property": ["Our DFT code, r²SCAN single point with Bader charges (8 atoms, 256 k-points): 12 s on 4 vCPUs (Intel Xeon)."]}}